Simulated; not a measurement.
{"formula": "CaLa6Mg", "space_group": "C2/m", "property": "plasma frequency and Fermi velocity", "method": {"name": "r²SCAN", "program": "The DFT code and BoltzTraP2 26.3.1", "known_error": "In our tests on 28 metals, its plasma frequencies missed the measured ones by 13% in the median and were mostly too high, most of all in the magnets Fe and FeSn, at 1.7 and 2.6 times the measured."}, "notes": ["BoltzTraP2 interpolated the bands from 11908 irreducible k-points. The sums over the Fermi surface are at 300 K, without spin–orbit coupling, averaged over magnetic domains. The plasma frequency is Drude's, unscreened. All electrons are taken to have one mean free path λ, which isn't calculated. Correlations that make electrons heavier are left out.", "These are the figures of the magnetic order that is given, and can change much with that order."], "caution": "The crystal's structure or ground state is in some doubt; see the notes after the results.", "structure": {"cell": {"a": 11.85, "b": 5.222, "c": 10.484, "beta": 116}, "sites": [["Ca", "2a", 0, 0, 0], ["La", "4i", 0.2471, 0, 0.8638], ["La", "4i", 0.2497, 0, 0.3835], ["La", "4i", 0.4935, 0, 0.2577], ["Mg", "2c", 0, 0, 0.5]], "relaxed_in": "r²SCAN", "starting_structure": "a calculated one from the Alexandria database"}, "values": {"plasma_frequency_eV": 1.89, "rms_fermi_velocity_1e5_m_per_s": 1.97, "resistivity_times_mean_free_path_1e-16_ohm_m2": 29.3, "lowest_plasma_frequency_eV": 1.79, "highest_plasma_frequency_eV": 1.98, "resistivity_times_mean_free_path_along_best_axis_1e-16_ohm_m2": 27.5, "resistivity_times_mean_free_path_along_worst_axis_1e-16_ohm_m2": 31.9}, "ground_state": {"method": "r²SCAN", "program": "dft", "energy_above_hull_meV_per_atom": 65, "magnetic_order": "antiferromagnetic"}, "notes_on_the_results": {"notes": ["The plasma frequency is 1.98 eV at 9° from the normal to the ab plane, 1.90 at 9° from a and 1.79 along b, with a root mean square of 1.89. On their own k-mesh, these sums have 1.29 states per eV and atom at the Fermi level.", "The resistivity times λ is 27.5 × 10⁻¹⁶ Ω m² at 6° from the normal to the ab plane, 29.0 at 6° from a and 31.9 along b, with a harmonic mean of 29.3.", "The remaining notes are on the crystal's structure and ground state.", "DFT often gives a metal weak moments that the real one lacks, so this one's may not be real.", "In its magnetic order, a distortion shifts atoms by up to 0.01 Å, which is averaged out in the structure that is given."]}, "run_times": {"this_property": ["r²SCAN single point with band energies, 36 runs (16 atoms, 200 k-points, spin-polarised): from 4.0 min (bands at 71 k-points) to 8.3 min (bands at 661 k-points) on 16 vCPUs, summing to 3.7 h.", "BoltzTraP2, band interpolation and Boltzmann transport, 4 runs (16 atoms): from 3 s (30 bands, 71 irreducible k-points) to 11 s (30 bands, 1,410 irreducible k-points) on 4 vCPUs (AMD EPYC), summing to 23 s.", "BoltzTraP2, band interpolation and Boltzmann transport, 2 runs (16 atoms, 32 bands): 50 s (4,050 irreducible k-points) and 6.7 min (11,908 irreducible k-points) on 32 vCPUs.", "Together these used 63 vCPU-hours."]}}